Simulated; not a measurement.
{"property": "migration barrier, by several methods", "host": "Al2O3", "host_structure": "corundum", "defect": "interstitial Cr", "charge": 3, "unpaired_electrons": 3, "definition": "The highest point of the lowest path that was found on which the guest can travel without end in at least one direction, counted from the defect's lowest form (a form is a relaxed local minimum), at a fixed charge and spin. As for diffusion in equilibrium, the path needn't pass through that form, though a guest that starts there has to get out of it first. The guest may take a host atom's site while that atom stays beside it (within 3.3 Å for the lowest form, unless the path has a lower one, and about 4.7 Å on the way, or 0.3 Å more in the larger cell). It leaves out the energy to form the defect, and any trapping at others. That path is r²SCAN's, for travel along [0 0 1]. A rough first look in r²SCAN tried the charges +3, +2, +1 and 0. This one was taken as the lowest of those over part of the gap. It needn't be the stable one at a given Fermi level.", "in_every_method": "The structures are r²SCAN's, in fixed supercells on the host's r²SCAN lattice, and the other methods' values are at those. A method shares the doubts of those that it builds on. There is no zero-point, thermal or spin–orbit term, and the two functionals have no added dispersion term. The number of unpaired electrons is held. A charged cell has a uniform background, and no correction, which would nearly cancel in a barrier.", "check_against_measurements": "The only measured barriers of interstitials in oxides were of H, Li and He in TiO₂, SnO₂ and In₂O₃. The methods agreed far better with each other than with those. The search can miss a lower form or path, which no later method would mend, and a measured barrier can include trapping or be along a harder direction.", "methods": [{"method": "r²SCAN", "program": "dft", "how": "Plane-wave PAW DFT, on the host's r²SCAN lattice, with the supercell fixed and all atoms free. Forms were relaxed from many starts and joined by climbing-image elastic bands, in r²SCAN at 420 eV, in 80 sites with one mean-value k-point. The search then went on from its low forms and hops in 270 sites with the Γ point. In all it took 159 relaxations and 136 bands in r²SCAN. r²SCAN's barrier is from single points on the deciding structures, at 520 eV with one mean-value k-point. Those runs were made earlier, and aren't among the times below.", "known_error": "It missed 5 measured barriers in oxides by 0.42 eV on average (at worst 1.16 too low).", "doubts": ["Some of these results are doubtful; see the notes after them."], "barrier_eV": 3.34, "notes_on_the_results": {"doubts": ["1 of the search's elastic bands or relaxations gave no result, which could hide a lower path."]}}, {"method": "HSE06", "program": "dft", "how": "r²SCAN's value, plus the change from r²SCAN to HSE06 in self-consistent single points, in 80 sites at 520 eV with one mean-value k-point.", "known_error": "It missed 5 measured barriers in oxides by 0.44 eV on average (at worst 1.17 too low).", "barrier_eV": 3.34}, {"method": "RPA+ on r²SCAN's orbitals", "program": "dft", "how": "r²SCAN's value, plus the change from r²SCAN to exact exchange with random-phase correlation and a local short-range correction, evaluated once on r²SCAN's orbitals. That is for the whole cell of 80 sites at 500 eV, without the cores' correlation, at the one k-point (½, ½, 0).", "known_error": "It missed 5 measured barriers in oxides by 0.47 eV on average (at worst 1.16 too low). Another k-point moved its change by up to 0.24 eV in a test with a small gap, and by 0.03 or less in four others.", "barrier_eV": 3.43, "each_run_with_its_scf": ["7.9 minutes on 32 vCPUs, with 18 GiB", "8.4 minutes on 32 vCPUs, with 18 GiB"]}, {"method": "RPA+ on HSE06's orbitals", "program": "dft", "how": "HSE06's value, plus the change from HSE06 to exact exchange with random-phase correlation and a local short-range correction, evaluated once on HSE06's orbitals. That is for the whole cell of 80 sites at 500 eV, without the cores' correlation, at the one k-point (½, ½, 0).", "known_error": "It missed 5 measured barriers in oxides by 0.47 eV on average (at worst 1.16 too low). Other k-points moved its change by up to 0.05 eV in five hops in Si and Ge.", "barrier_eV": 3.45, "each_run_with_its_scf": ["11.2 minutes on 32 vCPUs, with 26 GiB", "10.1 minutes on 32 vCPUs, with 26 GiB"]}, {"method": "CCSD(T) embedded in RPA+", "program": "dft", "how": "The value in RPA+ on HSE06's orbitals, plus the change when coupled cluster with singles, doubles and perturbative triples replaces it for a region around the defect, in the same cell and at the same k-point. It keeps about 8 to 11 virtual natural orbitals for each occupied one, with an MP2 correction for more. The rest of the crystal stays in RPA+.", "known_error": "It missed 5 measured barriers in oxides by 0.46 eV on average (at worst 1.13 too low). A larger region or more virtual orbitals moved it by up to 0.03 eV in five simple closed-shell hops.", "why_null": "It wasn't run, since a region of whole shells, with all the nearest neighbours of the atoms that change, would have over about 33 occupied orbitals, the limit that was set for these machines' memory.", "barrier_eV": null}], "structures": {"about": "r²SCAN's places in the smaller cell, in Å, of the atoms near the change, at the minimum and then at the saddle, where like atoms are paired by nearness. The saddle needn't lie beside the minimum, so the arrows needn't show a single hop, and an atom's periodic image may be nearer to the guest than the place that is shown.", "unit_cell_ang": [[4.759, 0.0, 0.0], [-2.379, 4.121, 0.0], [0.0, 0.0, 12.995]], "supercell_ang": [[4.759, 8.242, 0.0], [-4.759, 8.242, 0.0], [0.0, -5.495, 8.663]], "atoms": ["Cr 0.00 0.00 0.00 → -0.03 0.02 -1.74", "Al 2.44 -1.40 0.20 → 1.54 -0.72 0.36", "O 0.90 -1.35 1.27 → 0.74 -1.54 1.59", "O 1.77 -0.05 -0.89 → 1.77 0.11 -1.08", "O 3.22 -0.10 1.28 → 3.09 -0.16 1.15", "O 3.14 -2.72 1.28 → 3.15 -2.89 1.37", "O 3.96 -1.45 -0.86 → 4.08 -1.47 -0.92", "O 1.62 -2.68 -0.86 → 1.55 -2.49 -0.71", "O -0.93 1.42 -0.87 → -0.92 1.46 -0.91", "O -0.69 -1.57 -0.88 → -0.73 -1.52 -0.87", "O -1.61 -0.14 -3.03 → -1.53 -0.07 -2.98", "O -1.43 0.00 1.33 → -1.49 -0.04 1.42", "O 0.80 1.25 1.33 → 0.89 1.11 1.27", "O 0.77 1.44 -3.00 → 0.75 1.37 -2.99", "O 0.94 -1.43 -3.12 → 0.86 -1.33 -2.98", "Al 2.43 -1.39 -2.10 → 2.55 -1.42 -1.92", "Al 2.42 -1.39 2.52 → 2.48 -1.55 2.44", "Al 0.02 -0.01 -3.89 → 0.03 -0.04 -4.16", "Al 2.43 1.44 0.48 → 2.45 1.55 0.44", "Al -0.03 -2.82 0.46 → -0.06 -2.82 0.52", "Al 0.02 0.02 2.67 → -0.02 -0.06 2.56", "Al -2.35 1.37 0.45 → -2.24 1.26 0.48", "Al -2.35 -1.38 -1.71 → -2.42 -1.40 -1.69", "Al -2.34 1.36 -2.22 → -2.40 1.46 -2.17", "Al 0.03 2.73 -1.70 → 0.01 2.84 -1.67", "Al 4.87 -2.80 0.48 → 4.77 -2.77 0.49", "Al 4.87 0.02 -0.05 → 4.82 -0.02 -0.07", "Al 2.42 -4.22 -0.05 → 2.41 -4.14 0.02", "Al 0.01 -2.77 -2.23 → -0.02 -2.79 -2.19", "Al 2.44 1.36 -2.21 → 2.51 1.40 -2.27", "O -3.04 0.09 -0.87 → -3.05 0.12 -0.88", "O 1.65 -0.13 3.55 → 1.67 -0.22 3.51", "O 1.69 2.58 -0.85 → 1.69 2.64 -0.89", "O 4.07 -4.00 -0.85 → 4.02 -3.96 -0.85", "O 5.50 -1.27 1.28 → 5.46 -1.27 1.31", "O 3.86 1.34 -0.85 → 3.86 1.38 -0.86", "O 0.99 -4.12 1.28 → 0.98 -4.15 1.27"]}, "run_times": ["r²SCAN single point, in the DFT code, 2 runs (81 atoms): 11 to 13 s each on 16 vCPUs (AMD EPYC).", "HSE06 single point, in the DFT code, 2 runs (81 atoms): 40 to 47 s each on 16 vCPUs (AMD EPYC).", "RPA+ single point on r²SCAN's orbitals, in the DFT code, 2 runs (81 atoms): 477 to 506 s each on 32 vCPUs (AMD EPYC).", "RPA+ single point on HSE06's orbitals, in the DFT code, 2 runs (81 atoms): 609 to 672 s each on 32 vCPUs (AMD EPYC)."]}